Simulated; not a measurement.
{"formula": "Zr5CN4", "space_group": "I4/m", "property": "relaxed structure and formation energy", "method": {"name": "r²SCAN", "program": "dft", "known_error": "On compounds other than oxides and halides in our tests, it missed measured formation enthalpies by 0.06 eV per atom and volumes by 1.6% on average. Its competing phases and elements may have used any of our builds. Put on one zero, their energies agreed within 0.13 meV per atom in nine of ten, but about one magnetic run in fifty ended in another state."}, "notes": ["A learned potential took the relaxation's first steps, and DFT finished it. No distortion of lower symmetry was looked for, except any that an order of spins or orbitals brings, so the crystal may be unstable against one.", "The hull is built from a list of measured and predicted phases of these elements, in the same method. Most of those were relaxed by a learned potential and then loosely by DFT, which in a few left the potential's cell as it was.", "In our tests the cohesive energies of 22 transition metals missed by 0.4 eV per atom on average, and a compound carries its elements' errors in proportion.", "The states at the Fermi level are averaged over about 0.1 eV.", "A label such as Zr1 counts that element's sites, in the structure's order.", "The formation energy is relative to ω-Zr (lower in r²SCAN than its usual form), graphite and N₂ molecules.", "Our list of phases has no other structure of this formula, so none was compared."], "structure": {"cell": {"a": 7.294, "c": 4.611}, "sites": [["Zr", "2a", 0, 0, 0], ["Zr", "8h", 0.2025, 0.4022, 0], ["C", "2b", 0, 0, 0.5], ["N", "8h", 0.1008, 0.6997, 0]], "relaxed_in": "r²SCAN", "before_relaxation": {"source": "a calculated one from the Alexandria database", "space_group": "I4/m", "cell": {"a": 7.34, "c": 4.635}, "sites": [["Zr", "2a", 0, 0, 0], ["Zr", "8h", 0.2025, 0.4021, 0], ["C", "2b", 0, 0, 0.5], ["N", "8h", 0.1007, 0.6995, 0]]}}, "values": {"formation_energy_eV_per_atom": -1.783, "energy_above_hull_meV_per_atom": 3, "cohesive_energy_eV_per_atom": 7.31, "band_gap_eV": 0.0, "states_at_fermi_level_per_eV_per_atom": 0.31, "unenhanced_sommerfeld_coefficient_mJ_per_K2_per_mol_of_atoms": 0.73, "density_g_per_cm3": 7.1, "volume_Å3_per_atom": 12.26, "magnetic_order": "none", "dimensions_of_bonding": 3, "is_polar": false, "nearest_neighbours_Å": {"Zr–C": 2.28, "Zr–N": 2.29}, "neighbours": {"Zr1": "2 C at 2.31 Å, 4 N at 2.31 Å and 12 Zr (8 at 3.25 and 4 at 3.28 Å) [ZrC₂N₄ octahedron]", "Zr2": "1 C at 2.28 Å, 5 N (1 at 2.29, 3 at 2.31 and 1 at 2.33 Å) and 12 Zr at 3.23 to 3.28 Å [ZrCN₅ octahedron]", "C": "6 Zr (4 at 2.28 and 2 at 2.31 Å)", "N": "6 Zr (1 at 2.29, 4 at 2.31 and 1 at 2.33 Å)"}, "lowest_mixture_of_other_formulas": [{"formula": "Zr3CN2", "space_group": "Immm", "share_of_atoms": 0.6, "formation_energy_eV_per_atom": -1.675, "structure_is_from": "Alexandria"}, {"formula": "ZrN", "space_group": "P6_3/mmc", "share_of_atoms": 0.4, "formation_energy_eV_per_atom": -1.953, "structure_is_from": "our own calculations"}], "energy_above_that_mixture_meV_per_atom": 3}, "notes_on_the_results": {"notes": ["Through its 2 C and 4 N, Zr1 shares edges with 12 Zr, and corners with 6 Zr (Zr–N/C–Zr 180°). Through its 1 C and 5 N, Zr2 shares edges with 12 Zr, and corners with 6 Zr (Zr–C/N–Zr 179 to 180°).", "The ZrN in the mixture lies 16 meV per atom below a measured form, which is in space group Fm-3m (COD 1538058).", "The relaxed crystal is itself among the listed phases, one from Alexandria.", "No lower state came from starting with parallel spins."]}, "run_times": {"relaxation_and_ground_state": ["The learned potential PET-MAD, first guess at the structure, which DFT may not use (10 atoms): 16 s on 4 vCPUs (Intel Xeon).", "r²SCAN single point, 5 runs (10 atoms): from 9 s (256 k-points, light settings) to 18 s (768 k-points) on 4 vCPUs (AMD EPYC), summing to 66 s.", "r²SCAN relaxation, 2 runs (10 atoms): 6 s (320 k-points, 5 steps) and 12 s (768 k-points, 4 steps) on 16 vCPUs (AMD EPYC).", "r²SCAN single point with band energies (10 atoms, 360 k-points, bands at 282 k-points): 16 s on 16 vCPUs (AMD EPYC).", "Together these used 15 vCPU-minutes."]}}